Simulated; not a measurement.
{"formula": "As8Se3", "space_group": "R-3m", "property": "electric field gradients and quadrupole couplings", "method": {"name": "r²SCAN+rVV10", "program": "dft", "known_error": "In our tests on 74 crystals, 83 quadrupole couplings of various elements lay typically 10% from the measured ones, and within 25% four times in five, though small ones can be far off."}, "notes": ["The gradients are for atoms at rest. Vzz is the tensor's principal value of largest size. A coupling is the size of eQVzz/h, for the isotope's tabulated quadrupole moment Q (Stone, IAEA, INDC(NDS)-0833, 2021). A site's number counts its element's sites in the structure's order."], "caution": "Some of these results are doubtful; see the notes after them.", "values": {"sites": {"As1": {"Vzz_1e21_V_per_m2": -8.16, "asymmetry": 0.0, "Vzz_axis": "along c", "isotope": "75As", "quadrupole_coupling_size_MHz": 61.3, "highest_NQR_line_MHz": 30.7}, "As2": {"Vzz_1e21_V_per_m2": -6.7, "asymmetry": 0.0, "Vzz_axis": "along c", "isotope": "75As", "quadrupole_coupling_size_MHz": 50.4, "highest_NQR_line_MHz": 25.2}, "As3": {"Vzz_1e21_V_per_m2": 0.47, "asymmetry": 0.0, "Vzz_axis": "along c", "isotope": "75As", "quadrupole_coupling_size_MHz": 3.53, "highest_NQR_line_MHz": 1.76}, "As4": {"Vzz_1e21_V_per_m2": -6.93, "asymmetry": 0.0, "Vzz_axis": "along c", "isotope": "75As", "quadrupole_coupling_size_MHz": 52.1, "highest_NQR_line_MHz": 26.1}, "Se1": {"Vzz_1e21_V_per_m2": 9.81, "asymmetry": 0.0}, "Se2": {"Vzz_1e21_V_per_m2": -3.4, "asymmetry": 0.0}}}, "structure": {"cell": {"a": 3.747, "c": 61.524}, "sites": [["As", "6c", 0, 0, 0.0973], ["As", "6c", 0, 0, 0.1771], ["As", "6c", 0, 0, 0.3618], ["As", "6c", 0, 0, 0.4517], ["Se", "3a", 0, 0, 0], ["Se", "6c", 0, 0, 0.2811]], "relaxed_in": "r²SCAN+rVV10", "starting_structure": "a guess, made by putting other elements into a known structure and scaling its cell"}, "ground_state": {"method": "r²SCAN+rVV10", "program": "dft", "energy_above_hull_meV_per_atom": 22, "magnetic_order": "none"}, "notes_on_the_results": {"notes": ["By Löwdin's projections, As1's p orbital along the axis of Vzz holds 1.18 electrons, and the two across it 1.00 each on average; As2's p orbital along the axis of Vzz holds 1.16 electrons, and the two across it 1.01 each on average; As4's p orbital along the axis of Vzz holds 1.15 electrons, and the two across it 1.01 each on average. These counts move charge from anions to cations, so they compare only between sites with like neighbours, and to about 0.03 electron. In our tests an imbalance of under 0.2 electron followed the gradient poorly.", "At Se1 and Se2, a coarser mesh of k-points may change the gradient by up to a quarter, or by 0.04 × 10²¹ V/m² where it is small."]}, "run_times": {"this_property": ["r²SCAN+rVV10 single point with electric field gradients (11 atoms, 968 k-points): 19 s on 16 vCPUs (AMD EPYC).", "r²SCAN+rVV10 single point with electric field gradients (11 atoms, 338 k-points): 24 s on 4 vCPUs (AMD EPYC).", "r²SCAN+rVV10 single point (11 atoms, 338 k-points): 40 s on 4 vCPUs (AMD EPYC).", "Together these used 9.3 vCPU-minutes."]}}